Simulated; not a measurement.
{"formula": "CoO2", "space_group": "Pnnm", "property": "magnetic moments under pressure", "method": {"name": "r²SCAN+U (U = 2.3 eV on Co), from cells of slightly less and more volume with the shape and atoms relaxed, at 0 K", "program": "dft", "known_error": "In our tests of r²SCAN on three strongly magnetic metals, the net moment's fall with pressure was within 12% of the measured one in two of them, but three times too small in YFe₂, and in 29 crystals whose d ln m/d ln V was 1 or more, another meta-GGA found no magnetic order in half, and typically differed by a factor of two in the rest."}, "notes": ["The remaining notes are on the crystal's structure and ground state.", "r²SCAN+U can choose the wrong magnetic order, or give one to a crystal that really has none."], "caution": "The crystal's structure or ground state is in some doubt; see the notes after the results.", "values": {"log_moment_slope_with_log_volume": 0.44, "hydrostatic_bulk_modulus_GPa": 245}, "structure": {"cell": {"a": 3.951, "b": 4.491, "c": 2.824}, "sites": [["Co", "2a", 0, 0, 0], ["O", "4g", 0.241, 0.3546, 0]], "relaxed_in": "r²SCAN+U (U = 2.3 eV on Co)", "starting_structure": "a calculated one from the Open Quantum Materials Database"}, "ground_state": {"method": "r²SCAN+U", "program": "dft", "energy_above_hull_meV_per_atom": 128, "magnetic_order": "ferromagnetic"}, "notes_on_the_results": {"notes": ["With 2% less and more volume (steps of 0.02 in ln V), and the shape and atoms relaxed, in the same magnetic order, the pressure changes by +5.16 and −4.64 GPa, which is a bulk modulus of 245 GPa. Each 1% of volume changes a by 0.47%, b by 0.24% and c by 0.29%.", "The integral of the spin density's size, which is 0.38 μB per atom, changes by −0.82% when squeezed and by +0.96% when stretched, so d ln m/d ln V is 0.44. The net moment doesn't change.", "The remaining notes are on the crystal's structure and ground state.", "The crystal's relaxation began in space group P4_2/mnm with 6 atoms in the primitive cell, and didn't keep that symmetry.", "The crystal comes out as a metal with its U, which suits insulators: a U favours moments, and an order of charges or orbitals that would open a gap can be missed."]}, "run_times": {"this_property": ["r²SCAN+U relaxation in a fixed cell, 8 runs (12 atoms, 900 k-points, spin-polarised): from 22 s (1 step) to 54 s (3 steps) on 16 vCPUs (Intel Xeon), summing to 5.3 min."]}}